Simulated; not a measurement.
{"formula": "Co2Pd2AsP", "space_group": "P4mm", "property": "relaxed structure and formation energy", "method": {"name": "r²SCAN", "program": "dft", "known_error": "On compounds other than oxides and halides in our tests, it missed measured formation enthalpies by 0.06 eV per atom and volumes by 1.6% on average. Its competing phases and elements may have used any of our builds. Put on one zero, their energies agreed within 0.13 meV per atom in nine of ten, but about one magnetic run in fifty ended in another state."}, "notes": ["A learned potential took the relaxation's first steps, and DFT finished it. No distortion of lower symmetry was looked for, except any that an order of spins or orbitals brings, so the crystal may be unstable against one.", "The hull is built from a list of measured and predicted phases of these elements, in the same method. Most of those were relaxed by a learned potential and then loosely by DFT, which in a few left the potential's cell as it was.", "In our tests the cohesive energies of 22 transition metals missed by 0.4 eV per atom on average, and a compound carries its elements' errors in proportion.", "The states at the Fermi level are averaged over about 0.1 eV.", "A label such as Pd1 counts that element's sites, in the structure's order.", "Our list of phases has no other structure of this formula, so none was compared.", "r²SCAN puts the magnetic metals Cr, Fe and Co too low in energy beside many of their compounds, so one that has been made can seem unstable, most of all where that element is among its competing phases. In our tests, the formation energies of CoSb, Co₂P, Zr₂Co, HfCo₂, FeGe, FeSi and Cr₃Si lay about 0.1 to 0.2 eV per atom above measured ones, but those of Pt's alloys with Cr or Fe (CrPt₃, FePt, FePt₃ and Fe₃Pt) lay about as far below."], "structure": {"cell": {"a": 3.626, "c": 5.969}, "sites": [["Co", "2c", 0.5, 0, 0], ["Pd", "1a", 0, 0, 0.3504], ["Pd", "1b", 0.5, 0.5, 0.5936], ["As", "1a", 0, 0, 0.7593], ["P", "1b", 0.5, 0.5, 0.2055]], "relaxed_in": "r²SCAN", "before_relaxation": {"source": "a calculated one from the Open Quantum Materials Database", "space_group": "P4mm", "cell": {"a": 3.646, "c": 6.003}, "sites": [["Co", "2c", 0.5, 0, 0], ["Pd", "1a", 0, 0, 0.3487], ["Pd", "1b", 0.5, 0.5, 0.5991], ["As", "1a", 0, 0, 0.7574], ["P", "1b", 0.5, 0.5, 0.208]]}}, "values": {"formation_energy_eV_per_atom": -0.416, "energy_above_hull_meV_per_atom": 0, "cohesive_energy_eV_per_atom": 4.4, "band_gap_eV": 0.0, "states_at_fermi_level_per_eV_per_atom": 0.21, "unenhanced_sommerfeld_coefficient_mJ_per_K2_per_mol_of_atoms": 0.5, "density_g_per_cm3": 9.24, "volume_Å3_per_atom": 13.08, "magnetic_order": "none", "dimensions_of_bonding": 3, "is_polar": true, "nearest_neighbours_Å": {"Co–P": 2.19, "Co–As": 2.31, "Pd–P": 2.32, "Pd–As": 2.44}, "neighbours": {"Co": "2 P at 2.19 Å, 2 As at 2.31 Å, 4 Co at 2.56 Å and 2 Pd at 2.77 Å [CoP₂As₂ tetrahedron, angles 103 to 112°]", "Pd1": "1 As at 2.44 Å, 4 P at 2.71 Å, 4 Co at 2.77 Å and 4 Pd at 2.95 Å", "Pd2": "1 P at 2.32 Å, 4 As at 2.75 Å and 4 Pd at 2.95 Å", "As": "4 Co at 2.31 Å and 5 Pd (1 at 2.44 and 4 at 2.75 Å)", "P": "4 Co at 2.19 Å and 5 Pd (1 at 2.32 and 4 at 2.71 Å)"}, "lowest_mixture_of_other_formulas": [{"formula": "Pd5As2", "space_group": "P6_3", "share_of_atoms": 0.438, "formation_energy_eV_per_atom": -0.376, "structure_is_by_analogy": true}, {"formula": "Co2P", "space_group": "Fm-3m", "share_of_atoms": 0.438, "formation_energy_eV_per_atom": -0.455, "structure_is_by_analogy": true}, {"formula": "CoAs2", "space_group": "P2_1/c", "share_of_atoms": 0.062, "formation_energy_eV_per_atom": -0.277, "structure_is_from": "the Materials Project"}, {"formula": "CoPdP", "space_group": "P4/nmm", "share_of_atoms": 0.062, "formation_energy_eV_per_atom": -0.55, "structure_is_from": "the Materials Project"}], "energy_above_that_mixture_meV_per_atom": 0}, "notes_on_the_results": {"notes": ["Through its 2 As and 2 P, Co shares edges with 4 Co and 4 Pd, and corners with 4 Co (Co–As/P–Co 103 to 112°) and 12 Pd. Through its 1 As and 4 P, Pd1 shares edges with 4 Co and 8 Pd, and corners with 12 Co and 4 Pd (Pd–P–Pd 143°). Through its 4 As and 1 P, Pd2 shares edges with 4 Co and 8 Pd, and corners with 12 Co and 4 Pd (Pd–As–Pd 138°).", "The formation energy is relative to ferromagnetic fcc Co (lower in r²SCAN than its usual form), fcc Pd (ferromagnetic in r²SCAN, unlike the real metal; the moments lower that metal by about 10 meV per Pd atom), black As (not its usual form) and black P (measured enthalpies usually start from red P or else from white P, which lies higher).", "The Co₂P in the mixture lies 50 meV per atom below a measured form, which is in space group Pnma (COD 9009202).", "No lower state came from starting with parallel or opposed spins.", "Its electrons could fill whole bands, but these overlap the next by at least 0.75 eV."]}, "run_times": {"relaxation_and_ground_state": ["The learned potential PET-OMat, first guess at the structure, which DFT may not use (6 atoms): 10 s on 4 vCPUs (AMD EPYC).", "r²SCAN single point, 12 runs: from 9 s (6 atoms, 392 k-points, light settings) to 39 s (12 atoms, 192 k-points, spin-polarised, light settings) on 4 vCPUs (AMD EPYC), summing to 4.3 min.", "r²SCAN relaxation (6 atoms, 490 k-points, 6 steps): 24 s on 4 vCPUs (AMD EPYC).", "r²SCAN single point with band energies (6 atoms, 576 k-points, bands at 260 k-points): 38 s on 4 vCPUs (AMD EPYC).", "Together these used 22 vCPU-minutes."]}}